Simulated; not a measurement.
{"formula": "SrCuPaS4", "space_group": "P2_1/m", "property": "relaxed structure and formation energy", "method": {"name": "r²SCAN", "program": "dft", "known_error": "On compounds of Pa to Cm in our tests, with or without rVV10, it missed over 50 measured formation enthalpies by 0.07 to 0.08 eV per atom and 147 volumes by 2.2% on average. Its competing phases and elements may have used any of our builds. Put on one zero, their energies agreed within 0.13 meV per atom in nine of ten, but about one magnetic run in fifty ended in another state."}, "notes": ["A learned potential took the relaxation's first steps, and DFT finished it. No distortion of lower symmetry was looked for, except any that an order of spins or orbitals brings, so the crystal may be unstable against one.", "The values with spin–orbit coupling rest on a further run, with no atom moved. All the others leave it out. With Pa to Cm we haven't tested the coupling's effect on the formation energy against measurement, and it can differ much between functionals and between programs.", "The hull is built from a list of measured and predicted phases of these elements, in the same method. Most of those were relaxed by a learned potential and then loosely by DFT, which in a few left the potential's cell as it was.", "In our tests the cohesive energies of 22 transition metals missed by 0.4 eV per atom on average, and a compound carries its elements' errors in proportion.", "In our tests the cohesive energies of Th to Cm missed by up to 1 eV per atom.", "A label such as S1 counts that element's sites, in the structure's order.", "Our list of phases has no other structure of this formula, so none was compared.", "Few compounds of Pa have been made, so a missing competing phase is likelier than usual.", "Protactinium has no stable isotope, so this crystal is radioactive.", "r²SCAN puts Cu's and Ag's filled d levels too high, so such a compound's gap is typically 0.6 to 1.1 eV too narrow, and can close.", "With spin–orbit coupling a gap in r²SCAN is usually too narrow, so it needn't be nearer the real one than the gap without."], "values": {"formation_energy_eV_per_atom": -1.667, "energy_above_hull_meV_per_atom": 22, "cohesive_energy_eV_per_atom": 5.08, "band_gap_eV": 0.73, "gap_is_direct": false, "least_direct_gap_eV": 0.78, "density_g_per_cm3": 5.48, "volume_Å3_per_atom": 22.11, "magnetic_order": "none", "formation_energy_with_spin_orbit_eV_per_atom": -1.673, "band_gap_with_spin_orbit_eV": 0.54, "least_direct_gap_with_spin_orbit_eV": 0.6, "dimensions_of_bonding": 3, "is_polar": false, "nearest_neighbours_Å": {"Cu–S": 2.23, "Pa–S": 2.62, "Sr–S": 2.85}, "neighbours": {"Sr": "8 S at 2.85 to 3.42 Å [1 more S at 4.06 Å]", "Cu": "4 S (1 at 2.23, 1 at 2.25 and 2 at 2.27 Å) and 2 Pa at 3.20 and 3.33 Å [CuS₄ tetrahedron, angles 96 to 114°]", "Pa": "8 S (6 at 2.62 to 2.79 and 2 at 3.47 Å) and 2 Cu at 3.20 and 3.33 Å [1 more S at 4.14 Å]", "S1": "1 Cu at 2.23 Å, 3 Pa (1 at 2.62 and 2 at 3.47 Å) and 1 Sr at 2.85 Å", "S2": "1 Cu at 2.25 Å, 1 Pa at 2.67 Å and 3 Sr (1 at 2.93 and 2 at 3.42 Å)", "S3": "1 Cu at 2.27 Å, 2 Pa at 2.72 and 2.79 Å and 2 Sr at 3.13 and 3.20 Å"}, "shortest_distances_of_other_pairs_Å": {"Sr–Cu": 3.56}, "lowest_mixture_of_other_formulas": [{"formula": "Sr2CuPaS5", "space_group": "Cmc2_1", "share_of_atoms": 0.643, "formation_energy_eV_per_atom": -1.872, "structure_is_from": "Alexandria"}, {"formula": "CuPaS3", "space_group": "Cmcm", "share_of_atoms": 0.357, "formation_energy_eV_per_atom": -1.36, "structure_is_by_analogy": true}], "energy_above_that_mixture_meV_per_atom": 22}, "structure": {"cell": {"a": 6.284, "b": 6.403, "c": 8.087, "beta": 107.93}, "sites": [["Sr", "2e", 0.2426, 0.25, 0.0552], ["Cu", "2e", 0.7698, 0.25, 0.6745], ["Pa", "2e", 0.2351, 0.25, 0.5585], ["S", "2e", 0.5427, 0.25, 0.4016], ["S", "2e", 0.5655, 0.25, 0.8593], ["S", "4f", 0.0225, 0.513, 0.7203]], "relaxed_in": "r²SCAN", "before_relaxation": {"source": "a calculated one from the Alexandria database", "space_group": "P2_1/m", "cell": {"a": 6.308, "b": 6.381, "c": 8.12, "beta": 107.76}, "sites": [["Sr", "2e", 0.2438, 0.25, 0.0551], ["Cu", "2e", 0.7688, 0.25, 0.6726], ["Pa", "2e", 0.2349, 0.25, 0.5579], ["S", "2e", 0.5424, 0.25, 0.3999], ["S", "2e", 0.5639, 0.25, 0.8583], ["S", "4f", 0.024, 0.5143, 0.7204]]}}, "notes_on_the_results": {"notes": ["Through its 8 S, Sr shares faces with 2 Pa, edges with 4 Sr, 3 Cu and 2 Pa, and corners with 2 Sr, 2 Cu and 4 Pa. Through its 4 S, Cu shares edges with 3 Sr and 4 Pa, and corners with 2 Sr. Through its 8 S, Pa shares faces with 2 Sr, edges with 2 Sr, 4 Cu and 4 Pa, and corners with 4 Sr and 2 Pa.", "The formation energy is relative to fcc Sr (ferromagnetic in r²SCAN, unlike the real metal; the moments lower that metal by about 8 meV per Sr atom), fcc Cu, tetragonal Pa and orthorhombic S₈.", "No moments survive from a start with parallel spins.", "The band gap is indirect, from a point near k = (0.32, 0, −0.35) to Γ. The least direct gap lies at a point near k = (0.31, 0, −0.18). Here k is in the reciprocal axes of the conventional cell.", "Spin–orbit coupling changes the gap by at most a third, and on average narrows the direct gaps by under a third of the least one, so the bands are taken not to be inverted by it."]}, "run_times": {"relaxation_and_ground_state": ["The learned potential PET-MAD, first guess at the structure, which DFT may not use (14 atoms): 16 s on 4 vCPUs (AMD EPYC).", "r²SCAN single point, 3 runs (14 atoms): from 17 s (40 k-points) to 36 s (120 k-points) on 4 vCPUs (Intel Xeon), summing to 78 s.", "r²SCAN single point (14 atoms, 192 k-points): 10 s on 16 vCPUs (Intel Xeon).", "r²SCAN relaxation (14 atoms, 60 k-points, 7 steps): 18 s on 16 vCPUs (Intel Xeon).", "r²SCAN single point with band energies, 2 runs (14 atoms, 72 k-points): 8 s (bands at 47 k-points) and 14 s (bands at 153 k-points) on 16 vCPUs (Intel Xeon).", "r²SCAN single point with band energies, 2 runs (14 atoms, 72 k-points): 29 s (bands at 20 k-points) and 39 s (bands at 10 k-points) on 4 vCPUs (Intel Xeon).", "r²SCAN+SOC single point with band energies, 2 runs (14 atoms, 40 k-points): 21 s (bands at 16 k-points) and 25 s (with a search for the band edges over many further k-points) on 16 vCPUs (Intel Xeon).", "Together these used 36 vCPU-minutes."]}}